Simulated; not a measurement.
{"property": "how strain changes a point defect's energies", "host": "L1₂ Al3Sc", "formula": "Al3Sc", "defect": "Co on a site of Al", "symbol": "Co_Al", "method": "Plane-wave PAW DFT, in a supercell of 108 sites with 6×6×6 k-points, Methfessel–Paxton smearing of 0.2 eV and the defect's own symmetry, at 0 K and without vibrations, dispersion or spin–orbit coupling. It started on that site and was rattled and relaxed, and no other site was searched. PBEsol relaxed the atoms to 0.005 eV/Å without strain, and to 0.01 at each strain of the series. r²SCAN and RPBE each moved the atoms again, without strain. Each method has its own lattice and elastic constants, and its cutoff's middle is 390 eV in PBEsol, 570 eV in r²SCAN and 390 eV in RPBE. Each relaxed cell was searched for lower electronic states of that symmetry. A strained one starts from the unstrained structure and magnetic order, so another form may come lower under strain. Dipoles come from the stress less the perfect supercell's, averaged over the defect's own symmetry.", "known_error": "On about 4×4×4 k-points the main method (PBEsol, or RPBE in Fe, Co and Ni) missed 63 measured volumes of solutes and vacancies in elemental metals by just over 25% of their mean size on average, with every clear sign right, which narrowly fails a mark that was set beforehand. It was worst in iron and for both vacancies that were checked, whose contractions came out about twice the measured ones. No compound was checked. The series' departures from straight lines depend on the k-mesh, and are unsure.", "definitions": "Strain and stress are positive in tension. The conventional cell's a lies along x and its b in the plane of x and y, and tensors are listed as xx, yy, zz, yz, xz and xy. The elastic dipole is minus the formation energy's slope in the strain, with the atoms' chemical potentials fixed. The relaxation volume is that energy's slope in the pressure, where 1 Å³ is 6.24 meV/GPa. It's the crystal's change of volume at a fixed number of sites. An atom's listed neighbours are only its nearest, and may leave out bonds that are over about a tenth longer. Under biaxial strain the crystal is a film on the named plane with a free face, and under uniaxial stress a bar along the named direction with free sides, both by linear elasticity. Slopes are for the printed orientation under each equivalent plane or direction. The series takes at each sign the one that lowers the energy most, as if the defect could turn.", "notes": [], "host_crystal": {"space_group": "Pm-3m", "a_b_c_Å": {"PBEsol": [4.071, 4.071, 4.071], "r²SCAN": [4.086, 4.086, 4.086], "RPBE": [4.138, 4.138, 4.138]}, "volume_per_atom_Å3": {"PBEsol": 16.87, "r²SCAN": 17.06, "RPBE": 17.71}, "bulk_modulus_GPa": {"PBEsol": 92, "r²SCAN": 94, "RPBE": 83}, "elastic_constants_in_PBEsol_GPa": {"C11": 192, "C12": 42, "C44": 78}}, "structure_in_PBEsol": {"point_group_within_0.04_Å": "4/mmm", "in_words": "One Co has 8 Al at 2.73 Å and 4 Sc at 2.91 Å, and lies on a site of Al, which in the perfect crystal has 12 neighbours at a mean 2.88 Å.", "nearest_atoms_Å": ["Co 0.00 0.00 0.00", "Al 1.93 -1.93 0.00", "Al 1.93 0.00 -1.93", "Al 1.93 0.00 1.93", "Al -1.93 -1.93 0.00", "Al -1.93 0.00 -1.93", "Al 1.93 1.93 0.00", "Al -1.93 0.00 1.93", "Al -1.93 1.93 0.00", "Sc 0.00 -2.06 -2.06", "Sc 0.00 -2.06 2.06", "Sc 0.00 2.06 -2.06", "Sc 0.00 2.06 2.06"]}, "change_in_the_cell's_moment_μB": {"PBEsol": 0.0, "r²SCAN": 1.5, "RPBE": 0.4}, "guest's_moment_μB": {"PBEsol": 0.0, "r²SCAN": 1.5, "RPBE": 0.5}, "Bader_charges_and_volumes_in_PBEsol": "Co -1.24 e and 19.0 Å³; the perfect host's Al -0.36 e and 18.4 Å³; the perfect host's Sc +1.09 e and 12.2 Å³", "elastic_dipole_eV": {"PBEsol": [-5.1, -3.2, -3.2, 0.0, 0.0, 0.0], "r²SCAN": [-2.6, -3.2, -3.2, 0.0, 0.0, 0.0], "RPBE": [-4.1, -2.8, -2.8, 0.0, 0.0, 0.0]}, "relaxation_volume_Å3": {"PBEsol": -6.7, "r²SCAN": -5.1, "RPBE": -6.3}, "slopes_of_the_formation_energy": {"meV_per_%_of_biaxial_strain": {"(0 0 1), (0 1 0)": {"PBEsol": 69, "r²SCAN": 44, "RPBE": 57}, "(1 0 0)": {"PBEsol": 41, "r²SCAN": 53, "RPBE": 39}}, "meV_per_%_of_strain_under_uniaxial_stress": {"[1 0 0]": {"PBEsol": 40, "r²SCAN": 15, "RPBE": 31}, "[0 1 0], [0 0 1]": {"PBEsol": 17, "r²SCAN": 22, "RPBE": 16}}}, "agreement_of_the_methods": "Each of the defect's volumes and slopes has 3 methods. Of the 5 that aren't close to zero, they agree on every sign, and their range is a median 27% of the largest size.", "series_in_PBEsol": {"hydrostatic_pressure": {"volume_change_%": [-1.5, 0.0, 1.5], "pressure_GPa": [1.42, 0.0, -1.33], "defect": {"change_in_formation_energy_meV": [-58, 0, 57], "mean_distance_from_Co_to_its_8_nearest_Al_Å": [2.722, 2.732, 2.742]}}, "biaxial_strain_on_(0 0 1)_unless_another_is_named": {"strain_%": [-2.0, -1.0, 0.0, 1.0, 2.0], "stress_GPa": [-4.75, -2.26, 0.0, 2.05, 3.88], "volume_change_per_unit_strain": 1.56, "defect": {"plane": ["(0 0 1)", "(0 0 1)", null, "(1 0 0)", "(1 0 0)"], "change_in_formation_energy_meV": [-154, -73, 0, 36, 65], "mean_distance_from_Co_to_its_8_nearest_Al_Å": [2.697, 2.715, 2.732, 2.727, 2.722]}}, "uniaxial_stress_along_[1 0 0]_unless_another_is_named": {"strain_%": [-1.0, 0.0, 1.0], "stress_GPa": [-1.79, 0.0, 1.74], "volume_change_per_unit_strain": 0.64, "defect": {"direction": ["[1 0 0]", null, "[0 1 0]"], "change_in_formation_energy_meV": [-43, 0, 15], "mean_distance_from_Co_to_its_8_nearest_Al_Å": [2.717, 2.732, 2.731]}}}, "run_times": ["PBEsol relaxation, in the DFT code (108 atoms): 47 s on 32 vCPUs (AMD EPYC).", "PBEsol relaxation and search for lower states of the perfect supercell, in the DFT code (108 atoms): 32 s on 32 vCPUs (AMD EPYC).", "PBEsol relaxation and search for lower states, in the DFT code (108 atoms): 199 s on 32 vCPUs (AMD EPYC).", "PBEsol relaxations and searches for lower states under strain of the perfect supercell, in the DFT code, 5 runs (108 atoms): 64 to 221 s each on 32 vCPUs (AMD EPYC).", "PBEsol relaxations and searches for lower states under strain, in the DFT code, 3 runs (108 atoms): 331 to 773 s each on 32 vCPUs (AMD EPYC).", "r²SCAN relaxation and search for lower states of the perfect supercell, in the DFT code (108 atoms): 53 s on 32 vCPUs (AMD EPYC).", "r²SCAN relaxation and search for lower states, in the DFT code (108 atoms): 350 s on 32 vCPUs (AMD EPYC).", "RPBE relaxation and search for lower states of the perfect supercell, in the DFT code (108 atoms): 46 s on 32 vCPUs (AMD EPYC).", "RPBE relaxation and search for lower states, in the DFT code (108 atoms): 210 s on 32 vCPUs (AMD EPYC)."]}